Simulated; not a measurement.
{"formula": "LaGaSe2", "space_group": "Cm", "property": "dielectric response", "method": {"name": "r²SCAN perturbation theory for the field, and r²SCAN+rVV10 finite displacements for the vibrations, at 0 K", "program": "dft", "known_error": "In our tests against measurements, in r²SCAN, electronic permittivities of main-group and closed-shell compounds were typically 4% too high (65 crystals), and static ones from 20 to 40 were 16% off (20, mostly measured at room temperature)."}, "notes": ["In our tests on crystals that have gaps under 1.5 eV and no Pb or Bi, the electronic permittivity was up to 40% off.", "The indices and the reflectance, at normal incidence, hold well below the gap and above the vibrations, and the polarisability is by Clausius and Mossotti's relation. A single permittivity is a mean over directions, and the single index and the reflectance follow from the mean electronic permittivity. The principal indices are listed lowest first, and the birefringence is their spread.", "Tensors have x along a and y in the plane of a and b, and a Born tensor is that of the atom at its site's listed position, with a row for each direction of the field. An element's sites are numbered in the structure's order.", "The listed frequencies are harmonic, at Γ and transverse, with each degenerate set given once. Stability away from Γ wasn't calculated.", "The static permittivity is for a cell that keeps its shape, so it leaves out any part from a piezoelectric strain."], "caution": "Some of these results are doubtful; see the notes after them.", "structure": {"cell": {"a": 8.378, "b": 8.583, "c": 5.889, "beta": 110.98}, "sites": [["La", "4b", 0, 0.2485, 0], ["Ga", "2a", 0.0628, 0, 0.4199], ["Ga", "2a", 0.6527, 0, 0.413], ["Se", "2a", 0.2163, 0, 0.8639], ["Se", "2a", 0.7129, 0, 0.8549], ["Se", "4b", 0.3564, 0.2606, 0.4234]], "relaxed_in": "r²SCAN+rVV10", "starting_structure": "a calculated one from the Alexandria database"}, "values": {"static_permittivity": 22.0, "electronic_permittivity": 11.5, "ionic_permittivity": 10.5, "refractive_index": 3.4, "principal_refractive_indices": [3.248, 3.343, 3.589], "birefringence": 0.341, "reflectance_below_the_gap": 0.297, "electronic_polarisability_Å3_per_formula_unit": 18.4, "static_permittivity_tensor": [[24.9, 0, -0.1], [0, 23.7, 0], [-0.1, 0, 17.3]], "electronic_permittivity_tensor": [[11.2, 0, 0], [0, 12.9, 0], [0, 0, 10.6]], "born_charges_e": [{"site": "La", "mean": 3.77, "tensor": [[3.52, 0.33, -0.02], [0.65, 4.07, 0.41], [0.01, 0.07, 3.71]]}, {"site": "Ga1", "mean": 2.0, "tensor": [[2.57, 0, 0.58], [0, 1.67, 0], [0.27, 0, 1.77]]}, {"site": "Ga2", "mean": 1.97, "tensor": [[2.46, 0, -0.62], [0, 1.59, 0], [-0.34, 0, 1.86]]}, {"site": "Se1", "mean": -2.57, "tensor": [[-2.54, 0, -0.21], [0, -2.66, 0], [-0.15, 0, -2.52]]}, {"site": "Se2", "mean": -2.66, "tensor": [[-2.58, 0, 0.29], [0, -2.57, 0], [0.2, 0, -2.82]]}, {"site": "Se3", "mean": -3.14, "tensor": [[-3.47, -0.01, 0], [-0.1, -3.08, -0.08], [0, 0.09, -2.86]]}], "infrared_active_frequencies_cm-1": [63, 76, 87, 91, 92, 94, 112, 118, 127, 129, 133, 145, 147, 148, 151, 156, 161, 161, 169, 228, 232], "permittivity_that_each_adds": [1.66, 0.03, 0.0, 0.01, 0.01, 0.93, 0.28, 0.23, 0.07, 0.86, 0.88, 1.46, 0.0, 1.08, 0.43, 0.95, 0.89, 0.33, 0.09, 0.19, 0.07], "other_optical_frequencies_cm-1": [], "highest_polar_longitudinal_frequency_cm-1": 241}, "ground_state": {"method": "r²SCAN+rVV10", "program": "dft", "energy_above_hull_meV_per_atom": 31, "magnetic_order": "none"}, "notes_on_the_results": {"notes": ["The least direct gap is only 1.25 eV in r²SCAN+rVV10, whose gaps are usually too narrow, so the electronic permittivity and the figures that grow with it may be too large. In our tests r²SCAN's ε∞ was 7% above measurement in GaAs, but 29% in Cu₂O, whose band edge has d states.", "Of the 10.5 that the ions add to the mean permittivity, 1.66 comes from the vibration at 63 cm⁻¹ (kinetic energy 69% Ga, 20% La and 11% Se), 1.46 from that at 145 cm⁻¹ (52% La, 38% Se and 10% Ga) and 1.08 from that at 148 cm⁻¹ (62% Se, 22% Ga and 16% La). The polar vibrations' mean frequency, weighted by what each adds and taken over inverse squares, is 107 cm⁻¹.", "The lowest optical vibration's kinetic energy is 69% Ga, 20% La and 11% Se, and the highest one's 60% Ga and 37% Se.", "The remaining notes are on the crystal's structure and ground state.", "At its size, the gap in r²SCAN+rVV10 is typically 20 to 40% too narrow, by our tests, and can be under half the real one."]}, "run_times": {"this_property": ["r²SCAN+rVV10 finite-difference Γ-point phonons with their ground state (8 atoms, 120 k-points): 1.8 min on 16 vCPUs (AMD EPYC).", "r²SCAN DFPT permittivity and Born charges with their ground state (8 atoms, 120 k-points, further k-points of its own for the field's response): 62 s on 16 vCPUs (AMD EPYC).", "Together these used 45 vCPU-minutes."]}}